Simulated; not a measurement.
{"property": "how strain changes a point defect's energies", "host": "θ-phase CuAl2", "formula": "CuAl2", "defect": "P on a site of Al", "symbol": "P_Al", "method": "Plane-wave PAW DFT, in a supercell of 96 sites with 6×6×6 k-points, Methfessel–Paxton smearing of 0.2 eV and the defect's own symmetry, at 0 K and without vibrations, dispersion or spin–orbit coupling. It started on that site and was rattled and relaxed, and no other site was searched. PBEsol relaxed the atoms to 0.005 eV/Å without strain, and to 0.01 at each strain of the series. r²SCAN and RPBE each moved the atoms again, without strain. Each method has its own lattice and elastic constants, and its cutoff's middle is 390 eV in PBEsol, 450 eV in r²SCAN and 390 eV in RPBE. Each relaxed cell was searched for lower electronic states of that symmetry. A strained one starts from the unstrained structure and magnetic order, so another form may come lower under strain. Dipoles come from the stress less the perfect supercell's, averaged over the defect's own symmetry.", "known_error": "On about 4×4×4 k-points the main method (PBEsol, or RPBE in Fe, Co and Ni) missed 63 measured volumes of solutes and vacancies in elemental metals by just over 25% of their mean size on average, with every clear sign right, which narrowly fails a mark that was set beforehand. It was worst in iron and for both vacancies that were checked, whose contractions came out about twice the measured ones. No compound was checked. The series' departures from straight lines depend on the k-mesh, and are unsure.", "definitions": "Strain and stress are positive in tension. The conventional cell's a lies along x and its b in the plane of x and y, and tensors are listed as xx, yy, zz, yz, xz and xy. The elastic dipole is minus the formation energy's slope in the strain, with the atoms' chemical potentials fixed. The relaxation volume is that energy's slope in the pressure, where 1 Å³ is 6.24 meV/GPa. It's the crystal's change of volume at a fixed number of sites. An atom's listed neighbours are only its nearest, and may leave out bonds that are over about a tenth longer. Under biaxial strain the crystal is a film on the named plane with a free face, and under uniaxial stress a bar along the named direction with free sides, both by linear elasticity.", "notes": ["In this host the slopes under biaxial strain or uniaxial stress may depend on the k-mesh. In three of eight repeats on a finer k-mesh in non-cubic metals, a single defect's slope under biaxial strain or uniaxial stress moved by 12 to 17%, while its volume held."], "host_crystal": {"space_group": "I4/mcm", "a_b_c_Å": {"PBEsol": [5.999, 5.999, 4.818], "r²SCAN": [6.001, 6.001, 4.8], "RPBE": [6.107, 6.107, 4.913]}, "volume_per_atom_Å3": {"PBEsol": 14.45, "r²SCAN": 14.4, "RPBE": 15.27}, "bulk_modulus_GPa": {"PBEsol": 109, "r²SCAN": 114, "RPBE": 94}, "elastic_constants_in_PBEsol_GPa": {"C11": 186, "C12": 78, "C13": 65, "C33": 194, "C44": 33, "C66": 54}}, "structure_in_PBEsol": {"point_group_within_0.04_Å": "mm2", "in_words": "One P has 4 Cu at 2.51 Å and 1 Al at 2.53 Å, and lies on a site of Al, which in the perfect crystal has 5 neighbours at a mean 2.59 Å.", "nearest_atoms_Å": ["P 0.00 0.00 0.00", "Cu -0.97 1.98 1.19", "Cu -0.97 1.98 -1.19", "Al -1.79 -1.79 0.00", "Cu 1.98 -0.97 -1.19", "Cu 1.98 -0.97 1.19"]}, "Bader_charges_and_volumes_in_PBEsol": "P -1.01 e and 19.9 Å³; the perfect host's Al +0.90 e and 11.9 Å³; the perfect host's Cu -1.81 e and 19.5 Å³", "elastic_dipole_eV": {"PBEsol": [-3.0, -3.0, 1.1, 0.0, 0.0, 0.6], "r²SCAN": [-2.6, -2.6, 2.3, 0.0, 0.0, 0.7], "RPBE": [-2.6, -2.6, 1.0, 0.0, 0.0, 0.6]}, "relaxation_volume_Å3": {"PBEsol": -2.4, "r²SCAN": -1.3, "RPBE": -2.3}, "slopes_of_the_formation_energy": {"meV_per_%_of_biaxial_strain": {"(0 0 1)": {"PBEsol": 67, "r²SCAN": 68, "RPBE": 58}}, "meV_per_%_of_strain_under_uniaxial_stress": {"[1 0 0]": {"PBEsol": 22, "r²SCAN": 22, "RPBE": 19}}}, "agreement_of_the_methods": "Each of the defect's volumes and slopes has 3 methods. Of the 3 that aren't close to zero, they agree on every sign, and their range is a median 15% of the largest size.", "series_in_PBEsol": {"hydrostatic_pressure": {"volume_change_%": [-1.5, 0.0, 1.5], "pressure_GPa": [1.69, 0.0, -1.58], "defect": {"change_in_formation_energy_meV": [-24, 0, 24], "mean_distance_from_P_to_its_4_nearest_Cu_Å": [2.494, 2.506, 2.518]}}, "biaxial_strain_on_(0 0 1)": {"strain_%": [-2.0, -1.0, 0.0, 1.0, 2.0], "stress_GPa": [-4.53, -2.26, 0.0, 2.13, 4.16], "volume_change_per_unit_strain": 1.33, "defect": {"change_in_formation_energy_meV": [-110, -61, 0, 67, 126], "mean_distance_from_P_to_its_4_nearest_Cu_Å": [2.465, 2.489, 2.506, 2.529, 2.551]}}, "uniaxial_stress_along_[1 0 0]": {"strain_%": [-1.0, 0.0, 1.0], "stress_GPa": [-1.43, 0.0, 1.45], "volume_change_per_unit_strain": 0.44, "defect": {"change_in_formation_energy_meV": [-19, 0, 24], "mean_distance_from_P_to_its_4_nearest_Cu_Å": [2.501, 2.506, 2.512]}}}, "run_times": ["PBEsol relaxation, in the DFT code (96 atoms): 28 s on 32 vCPUs (AMD EPYC 9755).", "PBEsol relaxation and search for lower states of the perfect supercell, in the DFT code (96 atoms): 37 s on 32 vCPUs (AMD EPYC).", "PBEsol relaxation and search for lower states, in the DFT code (96 atoms): 242 s on 32 vCPUs (AMD EPYC).", "PBEsol relaxations and searches for lower states under strain of the perfect supercell, in the DFT code, 3 runs (96 atoms): 70 to 139 s each on 32 vCPUs (AMD EPYC).", "PBEsol relaxations and searches for lower states under strain, in the DFT code, 3 runs (96 atoms): 367 to 2,111 s each on 32 vCPUs (AMD EPYC, Intel Xeon).", "r²SCAN relaxation and search for lower states of the perfect supercell, in the DFT code (96 atoms): 51 s on 32 vCPUs (AMD EPYC).", "r²SCAN relaxation and search for lower states, in the DFT code (96 atoms): 720 s on 32 vCPUs (AMD EPYC 9755).", "RPBE relaxation and search for lower states of the perfect supercell, in the DFT code (96 atoms): 33 s on 32 vCPUs (AMD EPYC).", "RPBE relaxation and search for lower states, in the DFT code (96 atoms): 401 s on 32 vCPUs (Intel Xeon)."]}